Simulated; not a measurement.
{"material": "amorphous Bi₅₃Pb₃₃Ta₁₄ oxide", "family": "optical oxide films and glasses", "design": {"base": "Bi", "second": "Pb", "second_percent": 33, "third": "Ta", "third_percent": 14, "fourth": null, "fourth_percent": 0}, "nominal_atomic_percent": {"Bi": 21.41, "O": 59.6, "Pb": 13.33, "Ta": 5.66}, "method": "One cell of this glass, which learned potentials quenched from the melt and DFT then relaxed. One cell's values scatter about the glass's. Springs kept the hot anions from pairing. So fast a quench leaves more disorder than a real glass has, and the composition may really crystallise or unmix. VASP then calculated the cells in r²SCAN+rVV10 at one k-point, without spin. A cell counts as relaxed if no force is over 0.15 eV/Å. A learned potential proposes how the ions follow a strain or a field, and directions in which it slides are pinned. That can leave one cell's modulus a fifth too high. The moduli are Voigt's averages, an upper bound. Neighbours are counted within 1.32 times the cation's usual distance to its three nearest anions, and their means are over the cations. The mean bond length averages each kind of bond's median. The formation energy is from the elements' crystals and molecules, whose runs had their own cutoff and k-meshes, with no correction. The electrons' responses are plain r²SCAN's. ε∞ and the Born charges are from our DFT code, by perturbation theory on a 3×3×3 mesh, and the ions' part of κ from its r²SCAN+rVV10 forces at one k-point. For the charges and the ions' part, our DFT code first relaxed each cell's atoms and volume again, in r²SCAN+rVV10. ε∞, the other values and any relaxed structure shown are of the cells as VASP had relaxed them. The spectrum is VASP's, of independent electrons on a 2×2×2 mesh, with the empty bands raised by HSE06's shift. Tauc's line is fitted where α is 30,000 to 200,000 per cm, and no gap is given where it ends well below the cells' lowest transitions. The index is at 633 nm, from our DFT code's ε∞, with that spectrum's dispersion.", "check_against_measurements": {"summary": "Against measurements on dense films and bulk glasses of oxides and oxynitrides, this method's mean error, and its root-mean-square error in a change, were: density 1% low and 5% (45 cases); Young's modulus 18% low and 21% (29 cases); index 1% high and 3% (34 cases); dielectric constant κ 3% low and 37% (76 cases); Tauc gap 13% low and 23% (31 cases, and 1 with no value). Over amorphous materials of all sorts, they were 1% high and 2% for 50 bond lengths, and 1% high and 13% for 53 coordination numbers. No formation energy or thermal conductivity was compared. Those cases had ε∞, the Born charges and the forces from VASP, so the index and κ with our DFT code's haven't been compared with measurements.", "properties": {"density": {"bar": "met", "least_change_taken_as_resolved": "12%"}, "Young's modulus": {"bar": "missed, with an error in a change of 21% (23% among films), against a bar of 11% and 64% for predicting no change", "least_change_taken_as_resolved": "26%"}, "refractive index": {"bar": "missed, with an error in a change of 4.1% among films, against a bar of 3.5% and 19% for predicting no change", "least_change_taken_as_resolved": "7%"}, "dielectric constant κ": {"bar": "missed, with an error in a change of 37% (45% among films), against a bar of 15% and 90% for predicting no change", "least_change_taken_as_resolved": "57%"}, "Tauc gap": {"bar": "missed, with an error in a change of 23%, against a bar of 9% and 39% for predicting no change", "least_change_taken_as_resolved": "26%"}, "mean bond length": {"bar": "missed, with an error in a change of 2.7% among films, against a bar of 2% and 22% for predicting no change", "least_change_taken_as_resolved": "4%"}, "mean coordination number": {"bar": "missed, with an error in a change of 13% (15% among films), against a bar of 10% and 69% for predicting no change", "least_change_taken_as_resolved": "17%"}}}, "atoms_in_the_cell": {"Bi": 22, "O": 62, "Pb": 14, "Ta": 6}, "density_g_per_cm3": 8.538, "youngs_modulus_gpa": null, "mean_coordination": 5.0, "mean_bond_length_angstrom": 2.276, "formation_energy_ev_per_atom": -1.64, "static_dielectric_constant": 31.0, "refractive_index": 2.386, "tauc_gap_ev": 3.184, "bulk_modulus_gpa": null, "shear_modulus_gpa": null, "electronic_dielectric_constant": 5.259, "hse06_gap_between_levels_at_gamma_ev": 3.343, "failures": [], "structure_from_the_learned_potential": {"cubic_cell_side_angstrom": 12.647, "positions_angstrom": {"Bi": [[4.521, 10.743, 4.092], [8.715, 4.85, 7.335], [2.036, 9.897, 7.166], [9.276, 0.159, 0.821], [9.547, 9.584, 11.496], [1.696, 4.27, 3.053], [2.602, 10.055, 1.181], [10.866, 9.635, 2.613], [1.278, 12.172, 4.502], [3.638, 7.507, 11.284], [11.65, 6.767, 0.989], [6.333, 10.903, 0.876], [12.435, 3.164, 6.775], [8.657, 0.197, 9.434], [0.296, 12.607, 0.728], [6.572, 2.269, 7.238], [0.194, 8.778, 10.773], [5.932, 9.907, 10.311], [3.076, 2.391, 8.617], [5.694, 1.382, 11.091], [8.125, 12.164, 5.19], [11.139, 2.039, 10.723]], "O": [[1.334, 10.711, 12.268], [10.833, 4.464, 6.441], [0.652, 4.319, 5.216], [12.623, 7.094, 9.316], [5.169, 12.47, 9.566], [2.51, 10.389, 4.945], [10.089, 1.651, 8.934], [11.956, 4.043, 9.718], [8.485, 10.911, 1.084], [4.293, 5.496, 12.029], [1.202, 11.627, 2.383], [2.303, 4.19, 9.66], [3.82, 9.757, 10.458], [12.065, 9.136, 4.372], [8.116, 8.209, 12.492], [3.395, 4.574, 1.65], [7.738, 1.59, 5.482], [9.732, 0.269, 11.351], [3.781, 5.862, 7.02], [10.777, 9.359, 7.125], [10.188, 2.968, 3.743], [8.342, 4.859, 5.187], [6.072, 12.047, 2.619], [5.703, 3.457, 5.519], [12.008, 1.371, 2.257], [0.013, 0.721, 10.339], [11.111, 11.66, 0.859], [5.744, 3.13, 0.456], [3.632, 12.583, 3.797], [5.676, 7.793, 10.607], [8.354, 8.867, 9.823], [6.76, 5.974, 0.515], [11.709, 11.897, 4.193], [1.148, 10.416, 9.168], [10.013, 7.543, 2.163], [6.69, 5.616, 7.425], [6.731, 12.637, 12.372], [5.793, 10.123, 8.24], [12.614, 8.492, 1.605], [0.902, 5.242, 7.696], [0.337, 10.976, 6.396], [5.952, 4.849, 2.853], [9.327, 0.356, 3.523], [1.075, 5.69, 11.504], [11.045, 8.018, 11.882], [4.948, 3.189, 8.958], [1.506, 7.132, 5.752], [2.599, 3.282, 6.798], [9.484, 6.769, 7.546], [12.093, 1.635, 5.301], [3.828, 8.395, 0.462], [11.299, 9.98, 10.113], [3.992, 11.613, 0.673], [0.643, 6.006, 2.695], [7.432, 1.774, 10.068], [5.498, 11.328, 5.795], [7.046, 0.034, 7.537], [9.607, 9.993, 4.52], [3.282, 11.552, 7.624], [4.685, 1.213, 6.995], [3.071, 4.991, 4.496], [9.933, 11.939, 6.351]], "Pb": [[5.014, 5.49, 8.849], [7.562, 6.621, 11.084], [4.431, 0.814, 1.907], [11.734, 7.173, 7.086], [10.541, 5.084, 4.327], [1.351, 8.059, 3.621], [8.499, 8.78, 7.581], [7.677, 3.076, 3.791], [2.628, 11.633, 10.44], [11.933, 11.729, 8.806], [2.573, 4.073, 12.117], [7.69, 7.537, 1.877], [5.728, 5.705, 5.231], [3.817, 2.397, 5.104]], "Ta": [[5.212, 11.873, 7.658], [5.316, 4.777, 1.11], [2.157, 5.45, 6.181], [0.654, 5.264, 9.676], [11.044, 10.531, 5.633], [11.006, 1.234, 3.802]]}}, "structure_relaxed_by_dft": {"cubic_cell_side_angstrom": 12.304, "positions_angstrom": {"Bi": [[4.634, 10.208, 3.936], [8.429, 4.944, 7.323], [2.041, 9.488, 6.899], [9.071, 0.159, 0.627], [8.897, 9.29, 10.812], [1.299, 3.902, 3.168], [2.495, 9.921, 1.207], [10.56, 9.344, 1.862], [1.636, 12.045, 4.558], [3.183, 7.106, 11.318], [11.484, 6.245, 0.729], [6.367, 10.367, 0.932], [12.033, 3.066, 6.853], [8.425, 0.014, 9.111], [0.414, 0.459, 0.788], [6.497, 2.181, 7.057], [12.301, 8.845, 10.775], [5.364, 9.427, 10.143], [2.953, 2.166, 8.252], [5.533, 1.233, 10.777], [7.828, 11.899, 4.561], [10.957, 1.851, 10.29]], "O": [[1.318, 10.826, 12.002], [10.314, 4.223, 6.579], [0.33, 4.384, 5.227], [0.116, 6.821, 9.947], [5.153, 11.868, 9.332], [2.511, 9.966, 4.651], [9.8, 1.541, 8.521], [11.398, 3.943, 9.455], [8.651, 10.396, 0.946], [4.046, 5.186, 12.05], [1.899, 12.233, 2.23], [2.234, 3.971, 9.486], [3.264, 9.312, 10.187], [11.857, 8.959, 3.855], [7.601, 7.979, 12.18], [3.144, 3.867, 1.809], [7.002, 1.678, 4.953], [9.795, 12.226, 10.856], [3.43, 6.307, 6.923], [10.306, 9.488, 6.451], [10.135, 2.985, 4.114], [7.951, 4.832, 5.195], [6.36, 11.439, 2.792], [5.326, 3.981, 6.212], [11.731, 1.686, 2.308], [0.271, 0.853, 9.474], [11.068, 11.501, 0.957], [5.676, 2.916, 0.525], [3.965, 12.162, 3.946], [5.077, 7.241, 10.291], [7.706, 8.058, 9.475], [6.448, 5.696, 1.064], [11.93, 11.687, 3.706], [0.968, 10.166, 8.783], [9.874, 7.086, 2.027], [6.578, 6.37, 7.217], [6.88, 12.021, 12.017], [5.422, 9.612, 8.054], [0.47, 7.909, 0.812], [0.751, 5.287, 7.725], [0.408, 10.689, 6.104], [5.481, 4.145, 3.224], [9.035, 0.702, 3.107], [0.887, 4.764, 11.63], [10.463, 8.257, 11.836], [4.824, 2.678, 9.106], [1.087, 7.123, 5.619], [2.541, 3.481, 6.632], [9.34, 6.801, 7.116], [12.185, 1.584, 5.254], [3.815, 8.29, 0.587], [10.654, 9.253, 9.346], [4.188, 11.162, 0.773], [0.229, 5.635, 2.587], [7.355, 1.646, 9.878], [5.628, 10.603, 5.693], [6.958, 12.268, 7.229], [9.422, 10.024, 3.715], [3.195, 11.289, 7.209], [4.627, 1.139, 6.845], [2.708, 5.034, 4.39], [10.068, 12.131, 5.343]], "Pb": [[4.834, 5.332, 8.338], [7.04, 6.241, 10.94], [4.177, 0.799, 1.963], [11.298, 7.717, 7.542], [10.477, 5.272, 4.565], [1.373, 7.71, 3.446], [7.619, 8.417, 7.247], [7.862, 3.111, 3.458], [2.362, 11.446, 10.001], [11.453, 11.342, 8.104], [2.633, 3.392, 11.804], [7.632, 7.347, 2.014], [5.881, 5.854, 5.03], [4.029, 2.901, 4.785]], "Ta": [[5.125, 11.457, 7.382], [5.054, 4.399, 1.357], [1.923, 5.515, 6.158], [0.583, 4.991, 9.697], [10.911, 10.327, 4.887], [10.822, 1.204, 3.924]]}}, "notes_on_the_results": {"why_null": "Values of youngs_modulus_gpa, bulk_modulus_gpa and shear_modulus_gpa that aren't known to be sound are left out."}, "run_times": ["r²SCAN response to a field in our DFT code, 8 runs (98 to 104 atoms): 49 to 70 s each on one H100.", "r²SCAN+rVV10 relaxation in our DFT code, 4 runs (98 to 104 atoms): 122 to 326 s each on 8 vCPUs (AMD EPYC).", "r²SCAN+rVV10 force constants in our DFT code, along moves proposed by the learned potential PET-MAD-S 1.6, 4 runs (98 to 104 atoms): 217 to 427 s each on 8 vCPUs (AMD EPYC, Intel Xeon)."]}